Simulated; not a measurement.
{"formula": "Be3Al2Si6O18", "space_group": "P6/mcc", "property": "the elastic constants, and the bulk, shear and Young's moduli", "method": {"name": "small strains, starting from the crystal as relaxed in r²SCAN+rVV10", "program": "our DFT code", "run_in": "r²SCAN+rVV10", "as_run": ["Our DFT code strained the relaxed crystal, in r²SCAN+rVV10."], "in_general": "The cell is strained slightly along each independent direction, its atoms are relaxed, and the elastic constants are read from the stresses, in the ground state's own method and magnetic order. The moduli are Hill's means for a dense polycrystal at 0 K. They say how a perfect crystal gives at first, and nothing of when it yields or breaks. Our DFT code, VASP or ABINIT gives the forces and stresses, and our own scripts fit the constants to them. Outside our DFT code they also relax the atoms, and they correct VASP's stress for its cutoff."}, "notes": ["Our DFT code strained the relaxed crystal, in r²SCAN+rVV10."], "values": {"bulk_modulus_in_GPa": 188, "shear_modulus_in_GPa": 79, "Young's_modulus_in_GPa": 207}, "structure": {"cell": {"a": 9.204, "c": 9.201}, "sites": [["Be", "6f", 0.5, 0, 0.25], ["Al", "4c", "1/3", "2/3", 0.25], ["Si", "12l", 0.1159, 0.3883, 0], ["O", "12l", 0.0738, 0.7631, 0], ["O", "24m", 0.1454, 0.4992, 0.1455]], "relaxed_in": "r²SCAN+rVV10", "starting_structure": "a measured one from the Crystallography Open Database"}, "notes_on_the_results": {"notes": ["Elastic constants in GPa (atoms relaxed under strains of about 1%, x along a and y in the plane of a and b): C₁₁ = 314, C₁₂ = 134, C₁₃ = 126, C₃₃ = 290, C₄₄ = 65.2.", "A polycrystal, by Hill's mean: bulk modulus 188 GPa, shear modulus 78.6 GPa, Young's modulus 207 GPa, Poisson's ratio 0.32."]}, "run_times": {"this_calculation": ["Our DFT code, r²SCAN+rVV10 relaxation in a fixed cell for the elastic constants, 5 runs (58 atoms, 4×4×4 k-mesh): from 47 s (3 steps) to 2.6 min (7 steps) on 16 vCPUs, summing to 9.6 min."]}}